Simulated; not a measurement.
{"formula": "Sc2MgRu", "space_group": "P4/mmm", "property": "Mössbauer parameters", "of": {"nucleus": "99Ru"}, "method": {"name": "r²SCAN", "program": "dft", "known_error": "In our tests its isomer shifts missed 11 measured ones by 0.06 mm/s on average, of a range of 1.9."}, "notes": ["The parameters are for atoms at rest. Velocities are for the γ ray of 89.4 keV. The coupling is eQVzz, for the excited level's tabulated quadrupole moment Q of +231 mb (Stone, IAEA, INDC(NDS)-0833, 2021).", "The isomer shift is against Ru metal, from the density at the nucleus by a straight line that is fitted to the measured shifts of 11 sites. Four of those are complex ions, which we calculated in salts of our own choice. We haven't compared this nucleus's calculated couplings with measured ones."], "structure": {"cell": {"a": 3.245, "c": 7.689}, "sites": [["Sc", "2g", 0, 0, 0.3028], ["Mg", "1c", 0.5, 0.5, 0], ["Ru", "1d", 0.5, 0.5, 0.5]], "relaxed_in": "r²SCAN", "starting_structure": "a calculated one from the Open Quantum Materials Database"}, "values": {"sites": {"Ru": {"isomer_shift_mm_per_s": -0.01, "quadrupole_coupling_mm_per_s": 0.43, "Vzz_1e21_V_per_m2": 5.59, "asymmetry": 0, "Vzz_axis": "along c"}}}, "ground_state": {"method": "r²SCAN", "program": "dft", "energy_above_hull_meV_per_atom": 0, "magnetic_order": "none"}, "notes_on_the_results": {"notes": ["By Löwdin's projections, Ru's d orbitals hold 7.57 electrons, and dxy + dx²−y² − (dxz + dyz)/2 − dz² is −0.10, with z along the axis of Vzz. These counts move charge from anions to cations, so they compare only between sites with like neighbours, and to about 0.03 electron. A positive imbalance makes Vzz more positive, but uneven p orbitals, which aren't counted, often outweigh it."]}, "run_times": {"this_property": ["r²SCAN single point with electric field gradients (4 atoms, 12,500 k-points): 11 s on 16 vCPUs (AMD EPYC).", "r²SCAN single point with electric field gradients (4 atoms, 4,732 k-points): 20 s on 4 vCPUs (AMD EPYC).", "r²SCAN single point (4 atoms, 2,400 k-points): 14 s on 4 vCPUs (AMD EPYC).", "Together these used 5.2 vCPU-minutes."]}}